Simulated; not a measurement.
{"formula": "SiO2", "space_group": "C222_1", "property": "point defect", "of": {"defect": "F on O's site", "site": ["O", "8c", 0.161, 0.2181, 0.9515]}, "method": {"name": "DD-RSH-CAM supercell at one k-point, with the atoms held where r²SCAN left them after a search in PBEsol, and corrected for its size", "program": "VASP 6.6.1, with our DFT code for the band gap and the permittivities, and pydefect 0.10.1 for the correction", "known_error": "Seventeen donors' levels were 0.19 eV from measured ones on average, but the six deeper than 0.1 eV were 0.4 off and the worst 1.7."}, "notes": ["Only the nearest neighbours are listed, so longer bonds may be left out.", "In our tests on nine oxides of Zn, Cd or main-group metals, DD-RSH-CAM's gap was always wider than the measured one, by 0.7 eV on average. So this gap may be too wide, and levels may lie nearer one edge or both than is given.", "The remaining notes are on the crystal's structure and ground state.", "The gap in r²SCAN is typically 20 to 30% too narrow, by our tests."], "caution": "Some of these results are doubtful; see the notes after them.", "values": {"host_band_gap_eV": 11.02, "stable_charges": [1, 0, -1], "transition_levels": [{"charges": "+1/0", "above_valence_band_eV": 7.52, "below_conduction_band_eV": 3.5}, {"charges": "0/-1", "above_valence_band_eV": 7.96, "below_conduction_band_eV": 3.06}]}, "structure": {"cell": {"a": 4.933, "b": 8.82, "c": 8.209}, "sites": [["Si", "8c", 0.0906, 0.1639, 0.4372], ["O", "4a", 0.809, 0, 0], ["O", "4b", 0, 0.1542, 0.25], ["O", "8c", 0.161, 0.2181, 0.9515]], "relaxed_in": "r²SCAN", "starting_structure": "a calculated one from the Materials Project"}, "ground_state": {"method": "r²SCAN", "program": "our DFT code", "energy_above_hull_meV_per_atom": 9, "magnetic_order": "none"}, "notes_on_the_results": {"notes": ["Charges from +1 to −1 were calculated, in a supercell of 48 atoms whose images lie 9.6 Å apart. There, at one mean-value k-point, away from Γ, VASP relaxed 13 defect structures with PBEsol, and then, with r²SCAN, the best at each charge that the defect held. A relaxation stops, often at its first step in the second functional, once it is predicted to gain under 4 meV more in the first or 8 meV in the second, and that gain is counted. One that runs out of steps may have up to 50 meV left. The size correction (after Kumagai and Oba) uses a static permittivity of 3.8 to 3.9 by axis. Of three sites it is on the one that is lowest at a charge of +1, by 0.03 and 0.03 eV in PBEsol. Its other charges were started only there, and on another site its levels may differ. Of the four sites that O has, only three were calculated.", "VASP then ran DD-RSH-CAM on three of the defect's structures and on the perfect cell, with the atoms held. Those are the states that were stable in r²SCAN or might become so, and the hybrid hasn't tested any other charge. The valence-band top is the perfect cell's highest level, moved by r²SCAN's step from its k-point to the true top, and the gap of 11.0 eV is DD-RSH-CAM's by our DFT code. DD-RSH-CAM's share of exact exchange falls from 100% at short range to 46% at long range, which is the inverse of the crystal's electronic permittivity, and is half way between at 0.4 Å.", "As the Fermi level rises through the gap, the defect's charge goes from +1 to 0, then −1. (+1/0) lies 7.52 eV above the valence-band top and 3.50 eV below the conduction-band bottom. (0/−1) lies 7.96 eV above the valence-band top and 3.06 eV below the conduction-band bottom.", "Counting from the valence-band top, the study from r²SCAN's energies, in HSE06's gap of 7.5 eV, has (+1/0) at 4.77 eV; (0/−1) at 5.29 eV. That puts (+1/0) 2.71 eV and (0/−1) 2.20 eV below HSE06's conduction-band bottom.", "At a charge of +1, it has 2 Si at 1.75 Å, where O had 2 Si at 1.61 Å. At a charge of 0, with one unpaired electron and 58% of the atoms' spin on one Si, it has 1 Si at 1.58 Å, where O had 2 Si at 1.61 Å (of which 1 Si is now 2.92 Å away), and lies 0.3 Å off the site, and one Si atom has moved 1.1 Å away from the defect's site. At a charge of −1, it has 1 Si at 1.73 Å, where O had 2 Si at 1.61 Å (of which 1 Si is now 2.78 Å away), and lies 1.8 Å off the site.", "At a charge of 0, DD-RSH-CAM leaves a force of 1.2 eV/Å, net of any in the perfect cell, on an atom, so that state might gain up to some tenths of an eV by relaxing.", "At a charge of 0 and −1 at least one starting structure didn't settle, or rearranged the whole cell, and is left out.", "The remaining notes are on the crystal's structure and ground state.", "The crystal's relaxation began in space group P2_1 with 12 atoms in the primitive cell, and ended within 0.03 Å of the higher symmetry of space group C222_1.", "The crystal lies 9 meV per atom above another structure of this formula, a measured one (COD 9005017) in space group P3_221."]}, "run_times": {"this_property": ["Our DFT code, r²SCAN DFPT permittivity and Born charges with their ground state (12 atoms, 48 k-points, further k-points of its own for the field's response): 11 s on 16 vCPUs (AMD EPYC).", "Our DFT code, RPA@r²SCAN dielectric matrix at one q-point with its ground state (12 atoms, 3 k-points, 745 empty bands, 150 eV screening cutoff): 15 s on 16 vCPUs (Intel Xeon).", "Our DFT code, DD-RSH-CAM single point (12 atoms, 32 k-points): 87 s on 16 vCPUs (Intel Xeon).", "Our DFT code, DD-RSH-CAM's screened stand-in single point with band energies (12 atoms, 32 k-points, bands at 1 k-point): 24 s on 16 vCPUs (AMD EPYC).", "Our DFT code, r²SCAN single point, 2 runs (12 atoms): 14 s (48 k-points) and 34 s (256 k-points) on 4 vCPUs (AMD EPYC).", "Our DFT code, HSE06 single point with band energies (12 atoms, 32 k-points, bands at 1 k-point): 30 s on 16 vCPUs (AMD EPYC).", "Our DFT code, r²SCAN single point with band energies (12 atoms, 108 k-points, bands at 4 k-points): 21 s on 4 vCPUs (AMD EPYC).", "Our DFT code, r²SCAN DFPT Γ-point phonons, permittivity and Born charges with their ground state (12 atoms, 48 k-points, further k-points of its own for the field's response): 19 s on 16 vCPUs (AMD EPYC).", "pydefect, finite-size charge corrections, 14 runs: 2 to 3 s each on 4 vCPUs (AMD EPYC), summing to 30 s.", "Its runs, timed or not, include those on the perfect crystal, and the semilocal search for the defect's structures."]}}